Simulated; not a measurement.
{"formula": "Ti6NiCu", "space_group": "I4/mmm", "property": "relaxed structure and formation energy", "method": {"name": "r²SCAN", "program": "dft", "known_error": "On magnetic metals in our tests, it missed measured formation enthalpies by 0.08 eV per atom and volumes by 2% on average. Its competing phases and elements may have used any of our builds. Put on one zero, their energies agreed within 0.13 meV per atom in nine of ten, but about one magnetic run in fifty ended in another state."}, "notes": ["A learned potential took the relaxation's first steps, and DFT finished it. No distortion of lower symmetry was looked for, except any that an order of spins or orbitals brings, so the crystal may be unstable against one.", "The hull is built from a list of measured and predicted phases of these elements, in the same method. Most of those were relaxed by a learned potential and then loosely by DFT, which in a few left the potential's cell as it was.", "In our tests the cohesive energies of 22 transition metals missed by 0.4 eV per atom on average, and a compound carries its elements' errors in proportion.", "The states at the Fermi level are averaged over about 0.1 eV.", "A label such as Ti1 counts that element's sites, in the structure's order.", "The formation energy is relative to ω-Ti (lower in r²SCAN than its usual form), ferromagnetic fcc Ni and fcc Cu.", "Our list of phases has no other structure of this formula, so none was compared."], "caution": "Some of these results are doubtful; see the notes after them.", "values": {"formation_energy_eV_per_atom": -0.104, "energy_above_hull_meV_per_atom": 45, "cohesive_energy_eV_per_atom": 4.69, "band_gap_eV": 0.0, "states_at_fermi_level_per_eV_per_atom": 0.78, "unenhanced_sommerfeld_coefficient_mJ_per_K2_per_mol_of_atoms": 1.83, "density_g_per_cm3": 5.5, "volume_Å3_per_atom": 15.44, "magnetic_order": "antiferromagnetic", "kind_of_order_is_decided_in_this_method": false, "net_moment_μB_per_formula_unit": 0.0, "dimensions_of_bonding": 3, "is_polar": false, "nearest_neighbours_Å": {"Ti–Cu": 2.64, "Ti–Ni": 2.64, "Ti–Ti": 2.85}, "neighbours": {"Ti1": "12 Ti (4 at 2.85, 4 at 2.86 and 4 at 2.93 Å) [cuboctahedron]", "Ti2": "2 Ni at 2.64 Å, 2 Cu at 2.64 Å and 9 Ti at 2.85 to 3.27 Å", "Ni": "8 Ti at 2.64 Å and 4 Cu at 2.93 Å [distorted cuboctahedron]", "Cu": "8 Ti at 2.64 Å and 4 Ni at 2.93 Å [distorted cuboctahedron]"}, "lowest_mixture_of_other_formulas": [{"formula": "Ti2Cu", "space_group": "I4/mmm", "share_of_atoms": 0.375, "formation_energy_eV_per_atom": -0.117, "structure_is_from": "the Materials Project"}, {"formula": "Ti2Ni", "space_group": "Fd-3m", "share_of_atoms": 0.375, "formation_energy_eV_per_atom": -0.28, "structure_is_from": "the Materials Project"}, {"formula": "Ti", "share_of_atoms": 0.25}], "energy_above_that_mixture_meV_per_atom": 45}, "structure": {"cell": {"a": 4.145, "c": 14.383}, "sites": [["Ti", "4e", 0, 0, 0.2498], ["Ti", "8g", 0, 0.5, 0.1136], ["Ni", "2a", 0, 0, 0], ["Cu", "2b", 0, 0, 0.5]], "relaxed_in": "r²SCAN", "before_relaxation": {"source": "a calculated one from the Alexandria database", "space_group": "I4/mmm", "cell": {"a": 4.112, "c": 14.759}, "sites": [["Ti", "4e", 0, 0, 0.2507], ["Ti", "8g", 0, 0.5, 0.1149], ["Ni", "2a", 0, 0, 0], ["Cu", "2b", 0, 0, 0.5]]}}, "notes_on_the_results": {"notes": ["The magnetic order is undecided, since the lowest states are too close to rank with confidence. DFT often gives a metal weak moments that the real one lacks, so this one's may not be real."]}, "run_times": {"relaxation_and_ground_state": ["The learned potential PET-OMat, first guess at the structure, which DFT may not use (8 atoms): 12 s on 4 vCPUs (AMD EPYC).", "r²SCAN single point, 6 runs (8 atoms): from 8 s (400 k-points, light settings) to 31 s (800 k-points, spin-polarised) on 4 vCPUs (AMD EPYC), summing to 1.7 min.", "r²SCAN single point, 5 runs (16 atoms, spin-polarised): from 11 s (196 k-points, light settings) to 53 s (400 k-points) on 16 vCPUs (AMD EPYC), summing to 2.3 min.", "r²SCAN relaxation, 2 runs (400 k-points, spin-polarised, 5 steps): 17 s (8 atoms) and 88 s (16 atoms) on 16 vCPUs (AMD EPYC).", "r²SCAN single point with band energies (16 atoms, 400 k-points, bands at 282 k-points, spin-polarised): 91 s on 16 vCPUs (AMD EPYC).", "Together these used 96 vCPU-minutes."]}}